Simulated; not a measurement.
{"formula": "La2CuFeO6", "space_group": "C2/m", "property": "relaxed structure and formation energy", "method": {"name": "r²SCAN+U (U = 3 eV on Cu and 2.5 eV on Fe)", "program": "dft", "known_error": "On oxides, oxysalts and halides of mono- and divalent Cu in our tests, each left out of the fit of its elements' energies, it missed measured formation enthalpies by 0.02 eV per atom on average. Its competing phases and elements may have used any of our builds. Put on one zero, their energies agreed within 0.13 meV per atom in nine of ten, but about one magnetic run in fifty ended in another state."}, "notes": ["A learned potential took the relaxation's first steps, and DFT finished it. No distortion of lower symmetry was looked for, except any that an order of spins or orbitals brings, so the crystal may be unstable against one.", "The hull is built from a list of measured and predicted phases of these elements, in the same method. Most of those were relaxed by a learned potential and then loosely by DFT, which in a few left the potential's cell as it was.", "The energies of the metals with a U, and of O₂, F₂ and Cl₂, each have a shift that is fitted to measured formation enthalpies.", "A label such as O1 counts that element's sites, in the structure's order.", "The formation energy is relative to double hcp La, Cu's fitted energy, Fe's fitted energy and O₂'s fitted energy.", "In our tests on ten oxides and oxychlorides of divalent Cu, the gap in r²SCAN with a U missed measured ones by 0.4 eV on average, and was from 1.0 too narrow to 0.4 too wide.", "r²SCAN+U can choose the wrong magnetic order, or give one to a crystal that really has none.", "Where Cu is beyond divalent, the gap and the moments can be false: r²SCAN with a U gave both to LaCuO₃, whose films are paramagnetic metals (Wang et al., arXiv:2504.07369, 2025)."], "caution": "Some of these results are doubtful; see the notes after them.", "structure": {"cell": {"a": 9.544, "b": 5.478, "c": 5.558, "beta": 125.61}, "sites": [["La", "4i", 0.2504, 0, 0.7562], ["Cu", "2a", 0, 0, 0], ["Fe", "2d", 0, 0.5, 0.5], ["O", "4i", 0.2514, 0, 0.3244], ["O", "8j", 0.0397, 0.2511, 0.788]], "relaxed_in": "r²SCAN+U (U = 3 eV on Cu and 2.5 eV on Fe)", "before_relaxation": {"source": "a calculated one from the Alexandria database", "space_group": "C2/m", "cell": {"a": 9.64, "b": 5.517, "c": 5.608, "beta": 125.51}, "sites": [["La", "4i", 0.2507, 0, 0.7592], ["Cu", "2a", 0, 0, 0], ["Fe", "2d", 0, 0.5, 0.5], ["O", "4i", 0.2521, 0, 0.3339], ["O", "8j", 0.0457, 0.2511, 0.7939]]}}, "values": {"formation_energy_eV_per_atom": -2.569, "energy_above_hull_meV_per_atom": 0, "band_gap_eV": 0.45, "gap_is_direct": false, "least_direct_gap_eV": 0.93, "density_g_per_cm3": 6.93, "volume_Å3_per_atom": 11.81, "magnetic_order": "ferrimagnetic", "kind_of_order_is_decided_in_this_method": true, "net_moment_μB_per_formula_unit": 3.0, "dimensions_of_bonding": 3, "is_polar": false, "nearest_neighbours_Å": {"Fe–O": 1.96, "Cu–O": 1.99, "La–O": 2.41}, "neighbours": {"La": "11 O at 2.41 to 2.99 Å [1 more O at 3.15 Å]", "Cu": "6 O at 1.99 Å [CuO₆ octahedron]", "Fe": "6 O (4 at 1.96 and 2 at 1.97 Å) [FeO₆ octahedron]", "O1": "1 Fe at 1.97 Å, 1 Cu at 1.99 Å (Fe–O–Cu 156°) and 3 La (1 at 2.41 and 2 at 2.77 Å)", "O2": "1 Fe at 1.96 Å, 1 Cu at 1.99 Å (Fe–O–Cu 162°) and 4 La (2 at 2.53 and 2 at 2.99 Å)"}, "shortest_distances_of_other_pairs_Å": {"La–Cu": 3.35, "La–Fe": 3.36, "La–La": 3.86, "Cu–Fe": 3.88}, "lowest_mixture_of_other_formulas": [{"formula": "LaFeO3", "space_group": "Pnma", "share_of_atoms": 0.5, "formation_energy_eV_per_atom": -2.848, "structure_is_from": "the Materials Project"}, {"formula": "LaCu2O4", "space_group": "C2/c", "share_of_atoms": 0.35, "formation_energy_eV_per_atom": -1.874, "structure_is_from": "the Materials Project"}, {"formula": "La2O2(O2)", "space_group": "C2/m", "share_of_atoms": 0.15, "formation_energy_eV_per_atom": -3.24, "structure_is_by_analogy": true}], "energy_above_that_mixture_meV_per_atom": -4}, "notes_on_the_results": {"notes": ["Through its 11 O, La shares faces with 4 La, 3 Cu and 3 Fe, edges with 2 La, 1 Cu and 1 Fe, and corners with 10 La. Through its 6 O, Cu shares faces with 6 La, edges with 2 La, and corners with 6 Fe. Through its 6 O, Fe shares faces with 6 La, edges with 2 La, and corners with 6 Cu.", "Another structure of this formula, one built by analogy with a form of Pr₂CuFeO₆, in space group P2_1/c, lies 1 meV per atom below the crystal, which counts as a tie, and has nearly the same volume.", "Against the structure on which the magnetic orders were first compared, the lowest one's relaxation strains the crystal by up to 2.6% and shifts atoms by up to 0.09 Å.", "Occupations of the d shells' natural orbitals, out of 1 for each spin, with U = 3 eV on Cu and 2.5 eV on Fe: Cu, majority 1.00 × 3, 0.99 × 2 and minority 1.00 × 3, 0.60, 0.58; Fe, majority 1.00 × 3, 0.95 × 2 and minority 0.30 × 2, 0.11 × 3.", "The band gap is indirect, from the zone-boundary point k = (1, 0, −0.5) to a point near k = (0.86, 0, 0). Both edges of the gap belong to the majority spin. The least direct gap within one spin lies at the zone-boundary point k = (0, 0, 0.5). Here k is in the reciprocal axes of the conventional cell."]}, "run_times": {"relaxation_and_ground_state": ["The learned potential PET-OMat, first guess at the structure, which DFT may not use (10 atoms): 11 s on 4 vCPUs (AMD EPYC).", "r²SCAN+U single point, 5 runs (10 atoms): from 15 s (72 k-points, spin-polarised) to 24 s (6×6×6 k-mesh, spin-polarised, light settings) on 4 vCPUs (AMD EPYC), summing to 95 s.", "r²SCAN+U single point, 9 runs (spin-polarised): from 12 s (10 atoms, 7×7×7 k-mesh) to 24 s (10 atoms, 9×9×9 k-mesh) on 16 vCPUs (AMD EPYC), summing to 2.4 min.", "r²SCAN+U search for the lowest filling of the orbitals (10 atoms, 3×3×3 k-mesh, spin-polarised, light settings): 17 s on 4 vCPUs (AMD EPYC).", "r²SCAN+U single point (10 atoms, 72 k-points, spin-polarised): 2.0 min on 4 vCPUs (AMD EPYC).", "r²SCAN+U relaxation, 2 runs (10 atoms, 7×7×7 k-mesh, spin-polarised): 35 s (7 steps) and 36 s (10 steps) on 16 vCPUs (AMD EPYC).", "r²SCAN+U single point with band energies, 2 runs (10 atoms, 7×7×7 k-mesh, spin-polarised): 15 s (bands at 28 k-points) and 20 s (bands at 285 k-points) on 16 vCPUs (AMD EPYC).", "Together these used 83 vCPU-minutes."]}}